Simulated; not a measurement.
{"formula": "SrFe(CO3)2", "space_group": "P-1", "property": "relaxed structure and formation energy", "method": {"name": "r²SCAN+U (U = 2.5 eV on Fe)", "program": "dft", "known_error": "On oxides and halides with a U in our tests, it missed measured formation enthalpies by 0.03 eV per atom and volumes by 1% on average. Its competing phases and elements may have used any of our builds. Put on one zero, their energies agreed within 0.13 meV per atom in nine of ten, but about one magnetic run in fifty ended in another state."}, "notes": ["A learned potential took the relaxation's first steps, and DFT finished it. No distortion of lower symmetry was looked for, except any that an order of spins or orbitals brings, so the crystal may be unstable against one.", "The hull is built from a list of measured and predicted phases of these elements, in the same method. Most of those were relaxed by a learned potential and then loosely by DFT, which in a few left the potential's cell as it was.", "The energies of the metals with a U, and of O₂, F₂ and Cl₂, each have a shift that is fitted to measured formation enthalpies.", "A label such as O1 counts that element's sites, in the structure's order.", "Our list of phases has no other structure of this formula, so none was compared.", "Its gap is called direct or indirect in the zone of the magnetic cell, which is twice as large as the crystal's primitive cell and folds its bands.", "In our tests on oxides, the gap in r²SCAN with a U missed measured ones by 0.5 eV on average, and was about as often too wide as too narrow.", "r²SCAN+U can choose the wrong magnetic order, or give one to a crystal that really has none.", "With a U, an order of the d orbitals can distort a crystal far more than it really does."], "caution": "Some of these results are doubtful; see the notes after them.", "values": {"formation_energy_eV_per_atom": -2.059, "energy_above_hull_meV_per_atom": 22, "band_gap_eV": 3.3, "gap_is_direct": true, "least_direct_gap_eV": 3.3, "density_g_per_cm3": 3.69, "volume_Å3_per_atom": 11.84, "magnetic_order": "antiferromagnetic", "kind_of_order_is_decided_in_this_method": true, "net_moment_μB_per_formula_unit": 0.0, "dimensions_of_bonding": 3, "is_polar": false, "nearest_neighbours_Å": {"C–O": 1.28, "Fe–O": 2.07, "Sr–O": 2.53}, "neighbours": {"Sr": "6 O (2 at 2.53 and 4 at 2.54 Å) [SrO₆ octahedron, angles 86 to 94°; 4 more O at 3.24 to 3.30 Å]", "Fe": "6 O (2 at 2.07, 2 at 2.15 and 2 at 2.19 Å) [FeO₆ octahedron]", "C": "3 O (2 at 1.28 and 1 at 1.29 Å)", "O1": "1 C at 1.29 Å, 1 Fe at 2.07 Å (C–O–Fe 130°) and 1 Sr at 2.54 Å", "O2": "1 C at 1.28 Å, 1 Fe at 2.15 Å (C–O–Fe 129°) and 1 Sr at 2.53 Å", "O3": "1 C at 1.28 Å, 1 Fe at 2.19 Å (C–O–Fe 129°) and 1 Sr at 2.54 Å"}, "shortest_distances_of_other_pairs_Å": {"Sr–Fe": 3.94}, "lowest_mixture_of_other_formulas": [{"formula": "FeCO3", "space_group": "C2/c", "share_of_atoms": 0.5, "formation_energy_eV_per_atom": -1.61, "structure_is_from": "the Materials Project"}, {"formula": "SrCO3", "space_group": "Pnma", "share_of_atoms": 0.5, "formation_energy_eV_per_atom": -2.552, "structure_is_from": "the Materials Project"}], "energy_above_that_mixture_meV_per_atom": 22}, "structure": {"cell": {"a": 4.911, "b": 4.92, "c": 6.208, "alpha": 90.62, "beta": 112.41, "gamma": 118.47}, "sites": [["Sr", "1a", 0, 0, 0], ["Fe", "1g", 0, 0.5, 0.5], ["C", "2i", 0.4771, 0.2413, 0.7221], ["O", "2i", 0.2402, 0.2909, 0.7205], ["O", "2i", 0.243, 0.527, 0.2706], ["O", "2i", 0.4381, 0.9658, 0.731]], "relaxed_in": "r²SCAN+U (U = 2.5 eV on Fe)", "before_relaxation": {"source": "a calculated one from the Open Quantum Materials Database", "space_group": "R-3m", "cell": {"a": 4.999, "c": 16.328}, "sites": [["Sr", "3a", 0, 0, 0], ["Fe", "3b", 0, 0, 0.5], ["C", "6c", 0, 0, 0.2454], ["O", "18h", 0.1488, 0.8512, 0.2483]]}}, "notes_on_the_results": {"notes": ["The crystal's relaxation began in space group R-3m with 10 atoms in the primitive cell, and didn't keep that symmetry.", "Through its 6 O, Sr shares corners with 6 Fe and 6 C. Through its 6 O, Fe shares corners with 6 Sr and 6 C. Through its 3 O, C shares corners with 3 Sr and 3 Fe.", "The formation energy is relative to fcc Sr (ferromagnetic in r²SCAN, unlike the real metal; the moments lower that metal by about 8 meV per Sr atom), Fe's fitted energy, graphite and O₂'s fitted energy.", "The pattern of the opposed spins is in doubt, since the order that was lowest in rougher runs seems to lack a change of structure by which the ground state gained.", "Occupations of the d shells' natural orbitals, out of 1 for each spin, with U = 2.5 eV on Fe: Fe, majority 1.00 × 3, 0.99 × 2 and minority 0.99, 0.11, 0.07, 0.03 × 2.", "The electrons with a U may settle in several states, and this is the lowest that a search found in this cell. The orbitals with a U have less symmetry than the starting structure, and the atoms were free to follow."]}, "run_times": {"relaxation_and_ground_state": ["The learned potential PET-OMat, first guess at the structure, which DFT may not use (10 atoms): 8 s on 4 vCPUs (AMD EPYC).", "r²SCAN+U single point, 34 runs: from 4 s (10 atoms, 48 k-points, light settings) to 68 s (20 atoms, 24 k-points, spin-polarised, light settings) on 4 vCPUs, summing to 11 min.", "r²SCAN+U single point, 11 runs (20 atoms, spin-polarised): from 4 s (32 k-points, light settings) to 87 s (192 k-points) on 16 vCPUs (AMD EPYC), summing to 4.6 min.", "r²SCAN+U search for the lowest filling of the orbitals, 4 runs (spin-polarised, light settings): from 14 s (10 atoms, 3×3×3 k-mesh) to 4.4 min (20 atoms, 18 k-points) on 4 vCPUs (AMD EPYC), summing to 5.5 min.", "r²SCAN+U relaxation (10 atoms, 108 k-points, spin-polarised, 9 steps): 33 s on 4 vCPUs (AMD EPYC).", "r²SCAN+U relaxation, 9 runs (spin-polarised): from 11 s (10 atoms, 320 k-points, 2 steps) to 1.7 min (20 atoms, 192 k-points, 14 steps) on 16 vCPUs (AMD EPYC), summing to 4.4 min.", "r²SCAN+U single point with band energies, 2 runs (20 atoms, 192 k-points, spin-polarised): 24 s (bands at 29 k-points) and 49 s (bands at 152 k-points) on 16 vCPUs (AMD EPYC).", "Together these used 3.9 vCPU-hours."]}}